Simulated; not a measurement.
{"formula": "Co3Fe(PO4)4", "space_group": "Pm", "property": "magnetic ground state among collinear orders", "method": {"name": "r²SCAN+U (U = 2.3 eV on Co and 2.5 eV on Fe)", "program": "dft", "known_error": "On oxides and halides with a U in our tests, it told rightly whether a magnet has a net moment or is an antiferromagnet in 158 of 184, missed measured ordered moments by 0.3 μB on average, and gave an order to 10 of 11 that really have none. Its competing phases and elements may have used any of our builds. Put on one zero, their energies agreed within 0.13 meV per atom in nine of ten, but about one magnetic run in fifty ended in another state."}, "notes": ["The moments are spins alone, and a site's is that within a sphere whose radius is about 0.4 of its atom's shortest bond.", "A label such as Co1 counts that element's sites, in the structure's order.", "In our tests on oxides, the gap in r²SCAN with a U missed measured ones by 0.5 eV on average, and was about as often too wide as too narrow."], "caution": "Some of these results are doubtful; see the notes after them.", "values": {"magnetic_order": "ferrimagnetic", "kind_of_order_is_decided_in_this_method": false, "net_moment_μB_per_formula_unit": 1.0, "magnetisation_T": 0.043, "site_moments_μB": {"Co1": 2.99, "Co2": -2.97, "Co3": -2.98, "Fe": 3.97, "O1": -0.15, "O2": 0.15, "O3": -0.13, "O4": 0.11, "O5": 0.06, "O6": -0.13, "O7": 0.09, "O8": -0.15}, "list_of_orders": [{"order": "spins opposed in all of the Co2–Fe pairs at 3.78 Å, none of the Co1–Co1 pairs at 4.82 Å, none of the Co3–Fe pairs at 5.14 Å and all of the Co1–Co2 pairs at 5.17 Å", "energy_meV_per_magnetic_atom": -37}, {"order": "the ground state's order (spins opposed in all of the Co2–Fe pairs at 3.78 Å, none of the Co1–Co1 pairs at 4.82 Å, all of the Co3–Fe pairs at 5.14 Å and all of the Co1–Co2 pairs at 5.17 Å)", "energy_meV_per_magnetic_atom": -37}, {"order": "spins opposed in all of the Co2–Fe pairs at 3.78 Å, none of the Co1–Co1 pairs at 4.82 Å, none of the Co3–Fe pairs at 5.14 Å and none of the Co1–Co2 pairs at 5.17 Å", "energy_meV_per_magnetic_atom": -36}, {"order": "Co opposed to Fe (spins opposed in all of the Co2–Fe pairs at 3.78 Å, none of the Co1–Co1 pairs at 4.82 Å, all of the Co3–Fe pairs at 5.14 Å and none of the Co1–Co2 pairs at 5.17 Å)", "energy_meV_per_magnetic_atom": -24}, {"order": "parallel spins", "energy_meV_per_magnetic_atom": 0}]}, "structure": {"cell": {"a": 4.801, "b": 5.819, "c": 9.661, "beta": 90.58}, "sites": [["Co", "1a", 0, 0, 0], ["Co", "1a", 0.403, 0, 0.503], ["Co", "1b", 0.4965, 0.5, 0.9616], ["Fe", "1b", 0.8954, 0.5, 0.4597], ["P", "1a", 0.5581, 0, 0.8251], ["P", "1a", 0.8469, 0, 0.3236], ["P", "1b", 0.0639, 0.5, 0.1368], ["P", "1b", 0.3376, 0.5, 0.6406], ["O", "1a", 0.1598, 0, 0.353], ["O", "1a", 0.2457, 0, 0.8523], ["O", "1a", 0.5996, 0, 0.668], ["O", "1a", 0.8007, 0, 0.1673], ["O", "1b", 0.1105, 0.5, 0.2921], ["O", "1b", 0.2898, 0.5, 0.7969], ["O", "1b", 0.6467, 0.5, 0.6132], ["O", "1b", 0.7503, 0.5, 0.1073], ["O", "2c", 0.2129, 0.2933, 0.0666], ["O", "2c", 0.1849, 0.2945, 0.5693], ["O", "2c", 0.7108, 0.2063, 0.8935], ["O", "2c", 0.6979, 0.2059, 0.3947]], "relaxed_in": "r²SCAN+U (U = 2.3 eV on Co and 2.5 eV on Fe)", "starting_structure": "a calculated one from the Materials Project"}, "ground_state": {"method": "r²SCAN+U", "program": "dft", "energy_above_hull_meV_per_atom": 44}, "notes_on_the_results": {"notes": ["By their coarse meshes of k-points, the list's energies can be several meV off.", "The magnetic order is undecided, since the lowest states are too close to rank with confidence. One of them has opposed spins and no net moment, and the values are for another. Spins are opposed in all of the Co2–Fe pairs at 3.77 Å and in all of the Co1–Co3 pairs at 3.78 Å.", "No state is clearly lower than this one, of those found from 37 collinear starts. The list's distances and energies, per Co or Fe atom, are from rougher runs with fewer k-points, on the structure relaxed from parallel spins. With the two compared states relaxed and with the full k-points, this state lies 38 meV per Co or Fe atom below parallel spins. The list leaves out further states, from −35 up.", "The electrons with a U may settle in several states, and this is the lowest that a search found in this cell."]}}